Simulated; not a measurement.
{"formula": "ScZrFeNi", "space_group": "F-43m", "property": "optical response and colour of a metal", "method": {"name": "r²SCAN", "program": "dft", "known_error": "In our tests on 21 metals, its reflectance near 633 nm missed the measured one by 4 percentage points in the median, but by 19 to 28 in copper, TiN and AuAl₂, and in an earlier test by 38 in VN."}, "notes": ["The spectrum is that of independent particles, without local fields or spin–orbit coupling. The free electrons' damping isn't calculated, but taken as 0.1 eV. The transitions between bands are smeared by 0.1 eV, and their lifetimes, which would smooth peaks and dips, are left out.", "A reflectance is a flat surface's at normal incidence, and the colour is that of its mirror reflection in daylight. They and ε are means over polarisations. The film is free-standing and has that mean ε, and the sunlight is AM1.5G. The sphere is far smaller than the wavelength, and a value for a range is a mean over photon energy. The dip is the lowest clear local minimum from 390 to 750 nm, and its place is only rough.", "These are the figures of the magnetic order that is given, and can change much with that order. The plasma energy and colour can be far off if the moments are false.", "The lowest plasmon is taken as the first energy at which ε₁ rises through zero with an ε₂ under 2, or under 5 if that zero is sharp. The strongest peak of energy loss can lie far higher. Over 8 eV ε₁ often grazes zero, so the plasmon can be many eV wide, and another zero could have counted. Its energy hasn't been tested against measurement.", "The remaining notes are on the crystal's structure and ground state.", "r²SCAN puts the magnetic metals Cr, Fe and Co too low in energy beside many of their compounds, so one that has been made can seem unstable, most of all where that element is among its competing phases.", "r²SCAN can give a metal moments that are too large, or that the real one lacks, and can choose the wrong order."], "structure": {"cell": {"a": 6.353}, "sites": [["Sc", "4a", 0, 0, 0], ["Zr", "4b", 0.5, 0.5, 0.5], ["Fe", "4c", 0.25, 0.25, 0.25], ["Ni", "4d", 0.75, 0.75, 0.75]], "relaxed_in": "r²SCAN", "starting_structure": "a calculated one from the Alexandria database"}, "values": {"unscreened_plasma_energy_of_free_electrons_eV": 4.2, "lowest_plasmon_eV": 13.91, "interband_onset_eV": null, "reflectance_percent": {"450 nm": 44, "550 nm": 50, "633 nm": 53, "650 nm": 54}, "permittivity_at_633_nm": {"ε1": -0.35, "ε2": 19}, "dip_in_reflectance": {"wavelength_nm": 430, "reflectance_percent": 43}, "interband_ε2": {"0.5 eV": 61, "0.75 eV": 38, "1 eV": 31, "1.25 eV": 23, "1.5 eV": 18, "2 eV": 18, "3 eV": 14, "5 eV": 10}, "plasmonic_quality_−ε1/ε2_at_633_nm": 0.02, "colour_CIELAB": {"L*": 76, "a*": -1, "b*": 7, "C*": 7}, "sunlight_absorbed_by_an_opaque_piece_percent": 44, "daylight_through_a_10_nm_film_percent": 26, "absorption_of_a_small_sphere_in_water_um2_per_um3": {"400 to 700 nm": 15, "700 to 1350 nm": 6.2}, "mean_interband_ε2_from_800_to_2500_nm": 31}, "ground_state": {"method": "r²SCAN", "program": "dft", "energy_above_hull_meV_per_atom": 128, "magnetic_order": "ferromagnetic"}, "notes_on_the_results": {"notes": ["The mean ε₁ first rises through zero at 1.50 eV, but with an ε₂ of 19 that is too damped to count as a plasmon. The lowest zero that is sharp, or has little loss, is the plasmon at 13.91 eV.", "The mean ε₂ of the transitions between bands is already over 1 at 0.3 eV, the lowest energy that is looked at, so no onset is given. A clear window, in which it stays under 1 just above the plasmon, is looked for only where the plasmon lies under 5 eV.", "The absorption of a small sphere of it in water has no strong, clear peak between 0.5 and 5 eV, but rises to 52 μm² per μm³ by 5 eV. The sphere's plasmon needs ε₁ near −3.5 and a small ε₂."]}, "run_times": {"this_property": ["r²SCAN single point with independent-particle optics (4 atoms, 3,456 k-points, 70 bands, k·p interpolation between the k-points, spin-polarised): 2.8 min on 4 vCPUs (Intel Xeon)."]}}